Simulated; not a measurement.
{"formula": "AgCuIn2Te4", "space_group": "I-4", "property": "Seebeck coefficient against doping and temperature", "of": {"carriers": "electrons"}, "method": {"name": "Boltzmann equation at a constant relaxation time, on r²SCAN's bands with spin–orbit coupling and without rVV10", "program": "The DFT code and BoltzTraP2 26.3.1", "known_error": "In our tests on 18 doped crystals with gaps under 1 eV in r²SCAN, it missed 76 measured coefficients by 24 μV/K in the median, and nine in ten by under 100."}, "notes": ["BoltzTraP2 interpolated the bands from 175 k-points that symmetry leaves distinct, and misses further points near the edges by about 1 meV.", "The undoped values hang on the gap, and the coefficient above all on the assumption that electrons and holes have the same relaxation time. At 300 K they hold only for a perfect crystal, since a real one's defects can outnumber so few carriers.", "Each mass is that of one parabolic band with as many electrons and the same conductivity or Seebeck coefficient. Those are of the electrons alone, and count the undoped crystal's own among them.", "The values without an axis are for grains of all orientations side by side.", "While one sign of carrier conducts, the coefficient depends on how the relaxation time changes with energy, and not on its length. The second set of values has scattering in proportion to the density of states, which in doped crystals missed measurements by more, nearly always falling short, and sometimes had the wrong sign.", "Doping only moves the Fermi level in the static crystal's bands, which is crude at 10²¹ per cm³. Phonon drag and polarons are left out, and whether the crystal can be so doped or so heated isn't calculated.", "The remaining notes are on the crystal's structure and ground state.", "The ground state's two gaps alone don't show whether spin–orbit coupling has inverted the bands.", "r²SCAN+rVV10 puts Cu's and Ag's filled d levels too high, so such a compound's gap is typically 0.6 to 1.1 eV too narrow, and can close.", "With spin–orbit coupling a gap in r²SCAN+rVV10 is usually too narrow, unless the bands are inverted, so it needn't be nearer the real one than the gap without."], "caution": "Some of these results are doubtful; see the notes after them.", "values": {"net_doping_per_cm3": [1e+18, 1e+19, 1e+20, 1e+21], "seebeck_coefficient_microvolt_per_K": {"300 K": [-136, -48, -48, null], "600 K": [-210, -103, -88, null], "900 K": [-157, -164, -127, null]}, "seebeck_coefficient_with_scattering_by_density_of_states_microvolt_per_K": {"300 K": [-73, -4, 31, null], "600 K": [-140, -20, 54, null], "900 K": [-135, -51, 45, null]}, "seebeck_coefficient_by_axis_microvolt_per_K": {"a": {"300 K": [-136, -49, -52, null], "600 K": [-211, -104, -95, null], "900 K": [-164, -169, -138, null]}, "c": {"300 K": [-135, -47, -39, null], "600 K": [-207, -99, -67, null], "900 K": [-141, -151, -97, null]}}, "conductivity_over_relaxation_time_1e18_per_ohm_m_s": {"300 K": [0.42, 2.6, 12, null], "600 K": [0.38, 2.3, 11, null], "900 K": [0.71, 2.0, 9.7, null]}, "conductivity_over_relaxation_time_by_axis_1e18_per_ohm_m_s": {"a": {"300 K": [0.43, 2.7, 13, null], "600 K": [0.39, 2.4, 12, null], "900 K": [0.73, 2.1, 11, null]}, "c": {"300 K": [0.39, 2.4, 9.7, null], "600 K": [0.35, 2.2, 8.7, null], "900 K": [0.65, 1.8, 7.5, null]}}, "undoped_seebeck_coefficient_microvolt_per_K": {"300 K": -390, "600 K": -189, "900 K": -130}, "undoped_seebeck_coefficient_with_scattering_by_density_of_states_microvolt_per_K": {"300 K": -464, "600 K": -222, "900 K": -150}, "undoped_seebeck_coefficient_by_axis_microvolt_per_K": {"a": {"300 K": -394, "600 K": -193, "900 K": -138}, "c": {"300 K": -381, "600 K": -180, "900 K": -113}}, "undoped_conductivity_over_relaxation_time_1e18_per_ohm_m_s": {"300 K": 0.0034, "600 K": 0.15, "900 K": 0.62}, "undoped_conductivity_over_relaxation_time_by_axis_1e18_per_ohm_m_s": {"a": {"300 K": 0.0035, "600 K": 0.15, "900 K": 0.64}, "c": {"300 K": 0.0032, "600 K": 0.14, "900 K": 0.57}}, "undoped_carriers_of_each_sign_per_cm3": {"300 K": 6300000000000000.0, "600 K": 3.7e+17, "900 K": 2.1e+18}, "fermi_level_above_the_conduction_band_bottom_eV": {"300 K": [0.06, 0.23, 0.5, null], "600 K": [0.02, 0.2, 0.47, null], "900 K": [0.02, 0.15, 0.42, null]}, "conductivity_mass_in_electron_masses": {"300 K": [0.067, 0.11, 0.24, null], "600 K": [0.084, 0.12, 0.26, null], "900 K": [0.12, 0.15, 0.29, null]}, "seebeck_mass_in_electron_masses": {"300 K": [0.053, 0.075, 0.35, null], "600 K": [0.063, 0.086, 0.33, null], "900 K": [0.09, 0.12, 0.35, null]}, "highest_power_factor_over_relaxation_time_1e10_W_per_m_K2_s": {"300 K": 2.7, "600 K": 9.4, "900 K": 21}, "doping_at_that_power_factor_per_cm3": {"300 K": 1e+20, "600 K": 1e+20, "900 K": 2e+20}, "seebeck_coefficient_at_that_power_factor_microvolt_per_K": {"300 K": -48, "600 K": -85, "900 K": -118}, "with_a_coefficient_of_at_least_100_microvolt_per_K": {"highest_power_factor_over_relaxation_time_1e10_W_per_m_K2_s": {"300 K": 0.77, "600 K": 2.5}, "doping_at_that_power_factor_per_cm3": {"300 K": 1e+18, "600 K": 1e+19}, "seebeck_coefficient_at_that_power_factor_microvolt_per_K": {"300 K": -133, "600 K": -100}}, "gap_of_these_bands_eV": 0.3}, "structure": {"cell": {"a": 6.316, "c": 12.662}, "sites": [["Ag", "2a", 0, 0, 0], ["Cu", "2c", 0, 0.5, 0.25], ["In", "2b", 0, 0, 0.5], ["In", "2d", 0, 0.5, 0.75], ["Te", "8g", 0.2304, 0.2637, 0.1308]], "relaxed_in": "r²SCAN+rVV10", "starting_structure": "a calculated one from the Materials Project"}, "ground_state": {"method": "r²SCAN+rVV10", "program": "dft", "energy_above_hull_meV_per_atom": 3, "magnetic_order": "none"}, "notes_on_the_results": {"notes": ["The undoped crystal's own electrons and holes change the coefficient by 10 μV/K or more up to 10¹⁸ per cm³ at 600 K and up to 10¹⁸ at 900 K, and the second set's often at heavier doping and lower temperature too. Those values hang on the gap, and on giving electrons and holes the same relaxation time. r²SCAN usually makes a gap too narrow. HSE06 gives these bands a gap of 0.75 eV.", "The bands have a gap of 0.30 eV, against a gap of 0.49 eV without spin–orbit coupling.", "Within 0.3 eV of their bottom, the conduction bands have minima at Γ (one valley).", "A null Seebeck coefficient at one doping is where the Fermi level would lie over 0.5 eV beyond the gap, which wasn't calculated.", "The highest power factor is sought among the dopings of 10¹⁷ to 10²¹ per cm³ that give the coefficient the carriers' own sign, and leave the Fermi level within 0.5 eV of the gap. At 300, 600 and 900 K it is still rising at one of those limits. At 300 and 600 K its coefficient is under 100 μV/K in size, so the carriers' own conduction of heat would leave a poor thermoelectric."]}, "run_times": {"this_property": ["r²SCAN single point, 2 runs (8 atoms): 9 s (36 k-points) and 17 s (144 k-points) on 4 vCPUs (AMD EPYC).", "r²SCAN single point with band energies, 2 runs (8 atoms, 5×5×5 k-mesh): 14 s (bands at 3 k-points) and 32 s (bands at 80 k-points) on 4 vCPUs (AMD EPYC).", "r²SCAN+SOC single point with band energies, 4 runs (8 atoms, 75 k-points): from 20 s (bands at 21 k-points) to 47 s (bands at 84 k-points) on 16 vCPUs (AMD EPYC), summing to 2.2 min.", "BoltzTraP2, band interpolation and Boltzmann transport (8 atoms, 12 bands, 175 irreducible k-points): 9 s on 4 vCPUs (AMD EPYC).", "BoltzTraP2, band interpolation and search for valleys (8 atoms, 12 bands, 175 irreducible k-points): 6 s on 4 vCPUs (AMD EPYC).", "Together these used 42 vCPU-minutes."]}}